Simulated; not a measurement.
{"material": "amorphous SiO₂/largely crystalline HfO₂ with an oxide layer of 50% Nb and 50% Sc", "family": "dipole layers between amorphous silica and largely crystalline hafnia", "design": {"dopant": "Sc", "codopant": "Nb", "share": 50}, "added_cations_1e14_per_cm2": {"Nb": 3.63, "Sc": 3.63}, "method": "Learned potentials made this structure. NEP89 quenched the two films, and PET-MAD relaxed them, and then, with every mass set to 25 u, melted the middle of the stack at 5000 K, held it at 3200 K for 4.5 ps, cooled it to 1400 K in 9 ps and then to 100 K, and relaxed it. r²SCAN at 500 eV (PAW, Γ point, dipole correction) then relaxed it for up to 12 steps, towards 0.12 eV/Å. Atoms tagged 0 stayed where the potentials put them, and those tagged 2 moved as one body. The undoped stacks' and crystalline oxides' values were calculated beforehand in the DFT code, with the same PAW files. A threshold shift is the vacuum step of a blank, which is the same stack with a layer of HfO₂, less this stack's.", "check_against_measurements": "This method missed its check: for six elements, differences between mean shifts were 0.32 V off, where 0.25 was allowed and predicting no change gives 0.44. That supports a large change's direction, and not its size. The other quantities are unchecked. No measured shift was compared for Nb. Measured with Sc alone, in other stacks: −0.05 V for a whole film of its oxide, with fixed charge taken out (Adachi et al., ECS Transactions 11(4), 157, 2007).", "limits": "There is no silicon channel, gate metal or fixed charge, and the layer was put at the interface by hand. The potentials have no explicit long-range electrostatics. PET-MAD's energies favour large dipoles more than r²SCAN's do, so it probably exaggerates differences between layers. The slab's free faces can set its gap. The melt's height is fixed by an assumed volume for each oxide, which the added thickness mostly repeats.", "note": "This is one small glass. Its step scatters from glass to glass by 0.6 to 1.2 V, depending on the layer, so only the mean of many is a prediction. A state's shares are as the DFT code divides it among the atoms, and another division would give other shares.", "zero_of_the_shifts": "The blank only adds HfO₂ to HfO₂, which should shift nothing, yet its vacuum step lies 0.26 ± 0.05 V from that of the stack with no layer, for an unknown cause. So the zero of these shifts is unsure by about that much, and those from the blank were mostly more negative than the measured ones. This layer's mean shift is negative from the blank and positive from the stack with no layer, so the calculation doesn't show which way it moves a threshold.", "threshold_shift_of_all_cells_V": {"mean": -0.1, "standard_error": 0.065, "cells": 128, "mean_from_the_stack_with_no_layer": 0.164}, "r2SCAN": {"vacuum_step_hafnia_less_silica_eV": -2.229, "slab_gap_eV": 3.462, "highest_filled_state_shares": {"O": 0.94, "Si": 0.03, "Hf": 0.0, "Sc": 0.02, "Nb": 0.0}, "lowest_empty_state_shares": {"O": 0.3, "Si": 0.0, "Hf": 0.05, "Sc": 0.08, "Nb": 0.57}, "threshold_shift_V": 0.68, "largest_force_left_eV_per_angstrom": 0.091, "dopants": {"Nb": {"effective_coordination_number": 4.48, "oxygen_bond_angstrom": 1.91, "share_of_its_oxygens_on_Si": 0.37, "share_of_its_oxygens_on_Hf": 0.42}, "Sc": {"effective_coordination_number": 5.08, "oxygen_bond_angstrom": 2.099, "share_of_its_oxygens_on_Si": 0.28, "share_of_its_oxygens_on_Hf": 0.5}}, "Si_O_Si_bridges": 41, "oxygens_on_one_Si": 14, "O_O_bonds": 0}, "structure_from_the_learned_potentials": {"cell_angstrom": [10.5, 10.5, 29.0], "elements": "O O Si O O O O O O O Si O O O Si Si O O Si Si O O Si Si O O Si O Si Si O Si Si Si Si Si O Si Si O Si O Si O O O O O Si O O O O O O Si O O O O O O O Si O O Si O O O O O Hf O O Hf O O O O O Hf Hf Hf O Hf O O O O Hf O O O Hf O O Hf Hf O O O O O O O Hf O O O Hf Hf Hf O O O O O O O O Hf O O O Hf Hf Hf O Hf O Hf O O Hf O O O O Hf Hf Hf O O O O Sc Sc O Nb O O O O Nb O Sc O Nb O O Sc O O O Nb O O", "tags": "010111010010110100001001011111000111000000000101000011110111110111111000211212212211112222212211112211211212211121122121221121121222211211221221111111111111111111111111", "positions_angstrom": [[8.918, 8.432, 8.27], [4.637, 8.944, 12.137], [9.775, 1.052, 7.037], [8.192, 10.335, 9.929], [9.653, 1.033, 14.426], [6.018, 0.183, 11.125], [4.837, 8.443, 7.868], [8.794, 6.526, 13.084], [6.283, 1.078, 8.484], [0.777, 1.049, 6.449], [9.684, 9.893, 14.598], [5.702, 6.305, 5.44], [0.798, 10.486, 10.644], [4.735, 6.442, 9.798], [7.134, 6.383, 6.312], [2.224, 9.823, 11.133], [3.78, 4.45, 5.185], [2.109, 9.531, 5.324], [1.842, 8.138, 6.166], [5.511, 2.351, 7.838], [3.377, 0.267, 18.374], [2.535, 3.349, 7.139], [4.111, 5.93, 5.836], [8.707, 3.358, 10.316], [6.579, 3.515, 7.616], [4.722, 2.114, 13.086], [0.415, 1.36, 9.871], [2.901, 5.95, 11.582], [6.821, 5.345, 16.271], [8.239, 8.732, 9.684], [4.159, 5.885, 7.46], [8.142, 3.76, 7.338], [2.794, 3.078, 8.708], [9.436, 5.09, 12.662], [1.885, 5.158, 12.537], [8.645, 7.993, 12.411], [8.94, 2.442, 6.737], [2.239, 0.499, 6.022], [9.228, 8.556, 6.68], [8.087, 7.658, 5.91], [5.133, 6.892, 8.303], [8.111, 5.044, 6.313], [3.501, 2.99, 5.874], [4.367, 2.756, 8.907], [4.866, 2.257, 6.364], [10.074, 2.521, 10.652], [2.849, 6.98, 5.517], [5.044, 4.468, 11.501], [3.508, 9.333, 8.198], [3.264, 0.193, 7.304], [6.653, 6.576, 7.854], [2.259, 8.384, 7.735], [9.489, 9.121, 13.181], [0.372, 5.428, 12.033], [2.057, 3.599, 12.838], [6.044, 9.002, 11.391], [0.204, 7.961, 6.222], [2.842, 4.426, 9.636], [7.447, 2.34, 10.421], [3.402, 8.566, 14.836], [7.104, 8.45, 12.478], [3.009, 0.531, 11.84], [8.663, 4.085, 8.849], [6.964, 0.883, 9.969], [3.161, 9.483, 9.795], [6.63, 8.378, 9.974], [3.951, 5.229, 10.58], [1.776, 2.006, 9.295], [8.496, 4.45, 11.495], [9.102, 10.183, 6.428], [2.8, 1.732, 5.092], [9.939, 0.973, 8.656], [10.346, 8.194, 23.482], [5.163, 0.207, 20.238], [5.332, 8.878, 16.703], [6.845, 2.946, 23.484], [7.628, 1.632, 16.258], [1.598, 4.24, 23.856], [3.345, 1.471, 22.094], [1.401, 3.208, 18.931], [10.344, 9.446, 21.898], [3.345, 2.945, 23.482], [6.701, 10.231, 15.996], [10.44, 9.688, 19.701], [9.087, 7.975, 10.84], [8.638, 6.694, 18.063], [8.596, 1.801, 23.908], [3.345, 6.722, 22.096], [6.846, 6.721, 22.096], [8.594, 9.49, 23.856], [8.596, 5.609, 22.383], [8.516, 10.351, 20.22], [10.346, 6.724, 22.092], [1.594, 1.799, 23.906], [8.479, 1.58, 18.191], [5.181, 5.177, 20.154], [3.087, 8.412, 17.742], [10.406, 4.4, 19.745], [3.346, 8.195, 23.483], [5.095, 1.799, 23.908], [1.479, 8.246, 19.735], [1.878, 8.702, 12.353], [10.345, 1.472, 22.096], [3.218, 5.827, 18.076], [6.953, 7.652, 18.69], [5.096, 7.049, 23.908], [3.32, 4.496, 19.624], [6.844, 9.445, 21.9], [10.344, 4.196, 21.902], [4.827, 8.202, 19.769], [6.682, 9.334, 19.803], [3.432, 10.098, 16.395], [6.847, 8.194, 23.483], [9.791, 2.755, 16.802], [9.853, 8.232, 18.34], [5.091, 4.24, 23.857], [8.592, 4.241, 23.858], [10.375, 5.586, 18.139], [6.846, 1.472, 22.096], [4.063, 3.045, 18.596], [8.598, 7.049, 23.908], [5.095, 0.359, 22.383], [1.606, 5.426, 20.305], [6.682, 2.389, 19.122], [3.345, 4.195, 21.898], [5.05, 1.385, 18.47], [7.007, 4.216, 19.748], [1.594, 0.36, 22.381], [4.956, 0.956, 16.511], [5.095, 5.61, 22.384], [5.094, 9.489, 23.856], [8.594, 0.36, 22.383], [6.845, 4.194, 21.9], [1.592, 0.205, 20.339], [3.124, 9.375, 19.778], [1.593, 9.49, 23.854], [6.935, 0.035, 18.164], [8.58, 5.566, 20.148], [3.345, 9.444, 21.899], [10.345, 2.945, 23.484], [4.863, 7.353, 17.898], [1.594, 5.61, 22.384], [1.594, 7.049, 23.908], [2.053, 3.538, 16.063], [8.946, 3.051, 19.526], [2.087, 6.034, 13.928], [5.718, 3.815, 13.234], [3.081, 5.357, 15.816], [5.969, 10.305, 14.186], [4.472, 0.257, 13.087], [3.247, 0.56, 14.5], [8.523, 9.51, 15.646], [5.289, 5.946, 16.408], [10.258, 0.707, 18.358], [1.842, 7.99, 14.212], [4.189, 4.238, 14.543], [2.999, 2.677, 14.232], [9.533, 4.07, 13.936], [1.061, 2.365, 17.222], [7.379, 2.404, 13.388], [7.946, 6.529, 16.22], [1.391, 7.081, 18.028], [1.748, 0.835, 16.517], [1.67, 6.939, 16.062], [7.007, 4.22, 15.138], [8.515, 2.606, 14.712], [0.653, 9.267, 15.014], [7.181, 4.869, 17.85]]}, "structure_after_r2SCAN": {"cell_angstrom": [10.5, 10.5, 29.0], "elements": "O O Si O O O O O O O Si O O O Si Si O O Si Si O O Si Si O O Si O Si Si O Si Si Si Si Si O Si Si O Si O Si O O O O O Si O O O O O O Si O O O O O O O Si O O Si O O O O O Hf O O Hf O O O O O Hf Hf Hf O Hf O O O O Hf O O O Hf O O Hf Hf O O O O O O O Hf O O O Hf Hf Hf O O O O O O O O Hf O O O Hf Hf Hf O Hf O Hf O O Hf O O O O Hf Hf Hf O O O O Sc Sc O Nb O O O O Nb O Sc O Nb O O Sc O O O Nb O O", "tags": "010111010010110100001001011111000111000000000101000011110111110111111000211212212211112222212211112211211212211121122121221121121222211211221221111111111111111111111111", "positions_angstrom": [[8.918, 8.432, 8.27], [4.623, 9.123, 12.107], [9.775, 1.052, 7.037], [8.196, 10.416, 9.909], [9.636, 1.399, 14.291], [6.034, 0.309, 11.116], [4.837, 8.443, 7.868], [8.889, 6.75, 13.048], [6.283, 1.078, 8.484], [0.777, 1.049, 6.449], [9.683, 10.272, 14.54], [5.702, 6.305, 5.44], [0.774, 10.556, 10.649], [4.724, 6.499, 9.794], [7.134, 6.383, 6.312], [2.234, 9.939, 11.076], [3.78, 4.45, 5.185], [2.109, 9.531, 5.324], [1.842, 8.138, 6.166], [5.511, 2.351, 7.838], [3.306, 0.902, 18.071], [2.535, 3.349, 7.139], [4.111, 5.93, 5.836], [8.717, 3.437, 10.332], [6.579, 3.515, 7.616], [4.678, 2.412, 13.064], [0.39, 1.413, 9.866], [2.986, 6.004, 11.604], [6.828, 5.948, 16.018], [8.234, 8.815, 9.668], [4.159, 5.885, 7.46], [8.142, 3.76, 7.338], [2.794, 3.078, 8.708], [9.506, 5.336, 12.552], [1.904, 5.349, 12.576], [8.664, 8.217, 12.414], [8.94, 2.442, 6.737], [2.239, 0.499, 6.022], [9.228, 8.556, 6.68], [8.087, 7.658, 5.91], [5.133, 6.892, 8.303], [8.111, 5.044, 6.313], [3.501, 2.99, 5.874], [4.367, 2.756, 8.907], [4.866, 2.257, 6.364], [10.068, 2.577, 10.66], [2.849, 6.98, 5.517], [5.11, 4.543, 11.422], [3.508, 9.333, 8.198], [3.264, 0.193, 7.304], [6.653, 6.576, 7.854], [2.259, 8.384, 7.735], [9.465, 9.375, 13.193], [0.447, 5.62, 11.921], [2.028, 3.819, 13.03], [6.04, 9.12, 11.398], [0.204, 7.961, 6.222], [2.85, 4.438, 9.638], [7.452, 2.426, 10.44], [3.382, 8.805, 14.846], [7.101, 8.583, 12.495], [3.051, 0.733, 11.599], [8.663, 4.085, 8.849], [6.987, 0.974, 9.959], [3.149, 9.499, 9.773], [6.629, 8.476, 9.989], [3.96, 5.263, 10.554], [1.752, 2.033, 9.277], [8.565, 4.622, 11.433], [9.102, 10.183, 6.428], [2.8, 1.732, 5.092], [9.939, 0.973, 8.656], [10.312, 8.952, 23.202], [5.096, 0.908, 19.962], [5.277, 9.479, 16.573], [6.811, 3.704, 23.205], [7.612, 2.134, 16.132], [1.564, 4.998, 23.576], [3.311, 2.229, 21.815], [1.361, 3.823, 18.793], [10.31, 10.204, 21.619], [3.311, 3.703, 23.203], [6.671, 10.756, 15.783], [10.43, 10.349, 19.456], [9.111, 8.148, 10.852], [8.606, 7.355, 17.783], [8.562, 2.558, 23.629], [3.311, 7.48, 21.817], [6.812, 7.479, 21.816], [8.56, 10.247, 23.577], [8.562, 6.367, 22.104], [8.491, 11.136, 19.898], [10.312, 7.482, 21.813], [1.56, 2.556, 23.627], [8.436, 2.145, 18.062], [5.14, 5.862, 19.863], [3.039, 8.967, 17.596], [10.355, 5.038, 19.492], [3.312, 8.953, 23.204], [5.061, 2.557, 23.628], [1.453, 8.931, 19.571], [1.894, 8.909, 12.332], [10.311, 2.23, 21.816], [3.228, 6.422, 17.868], [6.927, 8.288, 18.477], [5.062, 7.807, 23.629], [3.268, 5.099, 19.385], [6.81, 10.202, 21.62], [10.31, 4.954, 21.622], [4.807, 8.88, 19.565], [6.606, 9.983, 19.554], [3.394, 10.554, 16.157], [6.813, 8.952, 23.204], [9.757, 3.342, 16.62], [9.83, 8.865, 18.179], [5.057, 4.998, 23.577], [8.558, 4.999, 23.579], [10.294, 6.201, 17.902], [6.812, 2.23, 21.817], [4.014, 3.671, 18.33], [8.564, 7.806, 23.629], [5.061, 1.117, 22.104], [1.556, 6.156, 19.996], [6.62, 3.057, 18.806], [3.311, 4.953, 21.619], [5.002, 2.019, 18.133], [6.978, 4.868, 19.48], [1.56, 1.117, 22.101], [4.877, 1.533, 16.178], [5.061, 6.367, 22.104], [5.06, 10.247, 23.577], [8.56, 1.118, 22.104], [6.811, 4.952, 21.621], [1.574, 0.914, 20.07], [3.098, 10.056, 19.522], [1.559, 10.248, 23.575], [6.832, 0.656, 17.949], [8.538, 6.238, 19.905], [3.311, 10.202, 21.62], [10.311, 3.703, 23.205], [4.843, 7.912, 17.728], [1.56, 6.368, 22.104], [1.56, 7.807, 23.629], [1.988, 4.18, 16.051], [8.882, 3.683, 19.339], [2.064, 6.36, 13.881], [5.692, 4.106, 13.232], [3.132, 5.821, 15.66], [5.979, 10.628, 13.998], [4.47, 0.57, 12.862], [3.187, 0.733, 14.233], [8.509, 9.989, 15.614], [5.298, 6.547, 16.198], [10.319, 1.334, 18.074], [1.784, 8.325, 14.224], [4.204, 4.534, 14.586], [3.005, 2.906, 14.422], [9.639, 4.39, 13.868], [1.018, 2.927, 17.073], [7.364, 2.775, 13.34], [7.919, 7.162, 15.941], [1.376, 7.621, 17.943], [1.872, 1.61, 16.087], [1.501, 7.386, 15.973], [7.026, 4.761, 14.964], [8.574, 2.991, 14.599], [0.675, 9.747, 14.979], [7.203, 5.541, 17.616]]}, "run_times": ["melt and quench of 2 cells with the learned potential PET-MAD, 64 runs (168 atoms): 2,104 to 5,550 s each on 4 vCPUs (AMD EPYC, Intel Xeon).", "r²SCAN relaxation, 128 runs (168 atoms): 101 to 1,248 s each on 16 vCPUs (AMD EPYC, Intel Xeon).", "HSE06 single point, 4 runs (168 atoms): 422 to 907 s each on 16 vCPUs (AMD EPYC, Intel Xeon)."]}